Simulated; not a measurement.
{"formula": "SrMgPd2In4", "space_group": "Amm2", "property": "optical response and colour of a metal", "method": {"name": "r²SCAN", "program": "dft", "known_error": "In our tests on 21 metals, its reflectance near 633 nm missed the measured one by 4 percentage points in the median, but by 19 to 28 in copper, TiN and AuAl₂, and in an earlier test by 38 in VN."}, "notes": ["The spectrum is that of independent particles, without local fields or spin–orbit coupling. The free electrons' damping isn't calculated, but taken as 0.1 eV. The transitions between bands are smeared by 0.1 eV, and their lifetimes, which would smooth peaks and dips, are left out.", "A reflectance is a flat surface's at normal incidence, and the colour is that of its mirror reflection in daylight. They and ε are means over polarisations. The film is free-standing and has that mean ε, and the sunlight is AM1.5G. The sphere is far smaller than the wavelength, and a value for a range is a mean over photon energy.", "The lowest plasmon is taken as the first energy at which ε₁ rises through zero with an ε₂ under 2, or under 5 if that zero is sharp. The strongest peak of energy loss can lie far higher. Over 8 eV ε₁ often grazes zero, so the plasmon can be many eV wide, and another zero could have counted. Its energy hasn't been tested against measurement."], "structure": {"cell": {"a": 7.935, "b": 4.467, "c": 10.19}, "sites": [["Sr", "2a", 0, 0, 0], ["Mg", "2b", 0.5, 0, 0.1295], ["Pd", "2a", 0, 0, 0.2843], ["Pd", "2b", 0.5, 0, 0.8539], ["In", "4c", 0.2091, 0, 0.7074], ["In", "4c", 0.3105, 0, 0.4171]], "relaxed_in": "r²SCAN", "starting_structure": "a calculated one from the Open Quantum Materials Database"}, "values": {"unscreened_plasma_energy_of_free_electrons_eV": 4.65, "least_unscreened_plasma_energy_over_polarisations_eV": 4.12, "polarisation_of_plasmon_and_onset": "along b", "lowest_plasmon_eV": 11.4, "interband_onset_eV": null, "reflectance_percent": {"450 nm": 57, "550 nm": 61, "633 nm": 62, "650 nm": 63}, "permittivity_at_633_nm": {"ε1": -7.9, "ε2": 19}, "interband_ε2": {"0.5 eV": 47, "0.75 eV": 53, "1 eV": 38, "1.25 eV": 35, "1.5 eV": 28, "2 eV": 18, "3 eV": 12, "5 eV": 4.2}, "plasmonic_quality_−ε1/ε2_at_633_nm": 0.42, "colour_CIELAB": {"L*": 82, "a*": 0, "b*": 3, "C*": 3}, "sunlight_absorbed_by_an_opaque_piece_percent": 35, "daylight_through_a_10_nm_film_percent": 25, "width_of_hyperbolic_range_eV": 0.0, "absorption_of_a_small_sphere_in_water_um2_per_um3": {"400 to 700 nm": 18, "700 to 1350 nm": 4.5}, "mean_interband_ε2_from_800_to_2500_nm": 40}, "ground_state": {"method": "r²SCAN", "program": "dft", "energy_above_hull_meV_per_atom": 65, "magnetic_order": "none"}, "notes_on_the_results": {"notes": ["The free electrons' plasma energy is 4.65 eV (4.7 along a, 5.1 along b and 4.1 along c). The plasmon is given for light polarised along b, where the crystal conducts best. That polarisation's ε₁ first rises through zero at 2.56 eV, but with an ε₂ of 13 that is too damped to count as a plasmon. The lowest zero that is sharp, or has little loss, is the plasmon at 11.40 eV.", "For light polarised along b, the ε₂ of the transitions between bands is already over 1 at 0.3 eV, the lowest energy that is looked at, so no onset is given. A clear window, in which it stays under 1 just above the plasmon, is looked for only where the plasmon lies under 5 eV.", "At 633 nm, depending on the polarisation, it reflects 60% along a, 59% along b and 66% along c, a contrast of 7 points.", "The absorption of a small sphere of it in water has no strong, clear peak between 0.5 and 5 eV, but rises to 129 μm² per μm³ by 5 eV. The sphere's plasmon needs ε₁ near −3.5 and a small ε₂.", "From 2.57 eV to 2.85 eV, ε₁ is negative for one polarisation and positive for another. But to count as hyperbolic it has to be larger in size than ε₂ in both, and no such range is 0.05 eV wide. Within that stretch it comes nearest at 2.72 eV, where ε is −6.5 + 11i along a, 1.5 + 15i along b and −8.9 + 12i along c."]}, "run_times": {"this_property": ["r²SCAN single point with independent-particle optics (8 atoms, 400 k-points, 200-point k-mesh for the optics, 122 bands, k·p interpolation between the k-points): 2.4 min on 4 vCPUs (AMD EPYC)."]}}